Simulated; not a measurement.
{"subject": "Diffusion of one W adatom on diamond(111), with one H on each top C atom", "series": ["Adatoms on diamond(111), with one H on each top C atom, in which the adatom changes"], "substrate": "The cell has C₉₆H₃₂ and one adatom, in 10.06 × 10.06 Å at 120°, and is 22.3 Å high. The slab was cut from the bulk crystal, with 3 bilayers and an H-capped back. The lowest bilayer and its H are held. Its lattice constants are r²SCAN+rVV10's. The clean slab was relaxed in each semilocal method, also from one random shake, which found nothing lower by over 0.02 eV.", "method": {"r²SCAN+rVV10": "Plane-wave PAW in the DFT code, with a cutoff of 510 eV (the middle of a smooth one), 2 × 2 k-points centred on Γ, Gaussian smearing of 0.01 eV extrapolated to zero, and a dipole correction. Spin is collinear, with a free moment. Each site and saddle is converged to 0.03 eV/Å on DFT's own forces, and each saddle's DFT curvature along its path is negative or nearly zero, unless a doubt says otherwise. Forces had an SCF tolerance of 1e-6 eV an atom, which is looser than the default. Each energy had the default, and the program's search for lower electronic states.", "rev-vdW-DF2": "Converged in the same way in the same cell, with a cutoff of 510 eV. Its points began at r²SCAN+rVV10's, and it had no search of its own for other sites or paths.", "PBEsol": "Converged in the same way in the same cell, with a cutoff of 510 eV. Its points began at r²SCAN+rVV10's, and it had no search of its own for other sites or paths.", "HSE06+D3(BJ)": "Single points on r²SCAN+rVV10's structures, at 510 eV, with the search for lower electronic states. D3 has its published weights, under which its coefficients can jump along a path, so the barriers are HSE06's without it. Only each route's highest saddle was repeated.", "search": "The learned potential PET-MAD-S v1.6.0, corrected to this case's 14 r²SCAN+rVV10 points, proposed the structures. From 6 unlike places it found 3 sites and traced 2 paths between sites. Exchange with the surface's atoms isn't covered. Every energy here is DFT's, but which sites a saddle joins, and the stability of each point in other directions, rest on that corrected potential. Two uncorrected potentials also relaxed starts on and between the surface's caps, and gave no new low site. Routes that stop at a minimum beneath the surface weren't sought.", "left_out": "The energies have no zero-point or thermal part, and no spin–orbit coupling. The cell is neutral, and the surface has no defects but those named."}, "known_errors": ["Against 87 measured barriers on flat faces, mostly of metals, r²SCAN+rVV10's median error is 26% (0.08 eV), more often too high than too low, which misses our mark of 20%. Between cases that share an adatom or a substrate and differ by over 0.1 eV, it has the right order in 169 of 186 pairs, with a mean error of 47% of the mean difference. The measurements have errors too, and those of different laboratories sometimes differ severalfold. Only 9 of them aren't on metals (Ge(001), Si(001), TiO2(110), graphene), and there the median error is 31% (0.09 eV), or 26% in PBEsol.", "Against 26 measured adsorption energies of metal atoms, nearly all on metals, r²SCAN+rVV10's median error is 26% (0.53 eV; always guessing the measured median gives 15%), and it binds too strongly in 21. That misses our mark of 10%.", "A harder search from other starts, begun on another potential, was made for 19 random cases of this sort (4 slower ones, on the less symmetric faces above all, had not ended, and may do worse). It changed 1 of 18 barriers by over 0.03 eV (+0.12 eV), and 3 more had a value in only one of the searches. Rearranged structures are only met by chance, and it met one over 0.1 eV below the usual search's lowest in 4 of those cases. In one its lowest site was 0.1 eV (3%) lower.", "Thicker or wider slabs of this sort weren't tried with an adatom."], "meanings": "An adsorption energy is from the clean slab and the free atom, and is negative where the atom binds. A barrier for hopping is the highest saddle on the lowest route that was found from the adatom's lowest site to a copy of it, less that site's energy. A structure counts as rearranged, and not as a site, if an atom of the slab has left its place, or if the adatom lies over 2 Å below where it would touch the slab from above (by covalent radii). Hydrogen isn't counted in that height, and at a site the hydrogens may have turned, and one may have left its atom, by up to 4.2 Å.", "doubts": ["Some of these results are doubtful; see the notes after them."], "energies_eV": {"barrier for hopping, in the easiest direction": {"r²SCAN+rVV10": 0.004, "rev-vdW-DF2": 0.005, "PBEsol": 0.008, "HSE06": 0.002}, "adsorption energy at the search's lowest site, which is only metastable": {"r²SCAN+rVV10": -0.403, "rev-vdW-DF2": -0.403, "PBEsol": -0.328, "HSE06+D3(BJ)": -0.535}, "adsorption energy in a structure with a surface bond to H opened": {"r²SCAN+rVV10": -1.248, "rev-vdW-DF2": -1.418, "PBEsol": -1.434}}, "agreement_between_methods": ["The barrier for hopping spans 0.006 eV among these 4 methods.", "The adsorption energy spans 0.207 eV among these 4 methods, or 50% of their mean size.", "The adsorption energy in a structure with a surface bond to H opened spans 0.186 eV among these 3 methods, or 14% of their mean size.", "They agree on the sign of each energy that more than one of them gives."], "rates_per_second": {"about": "At 25, 100, 250 and 400 °C, for crossing one copy of that saddle from the site that its barrier counts from, by transition-state theory with no tunnelling or recrossing. The prefactors haven't been checked against measurements, and an error of 0.1 eV in a barrier changes a rate 49-fold at 25 °C and 5.6-fold at 400 °C.", "hopping, in the easiest direction": {"prefactor": "6.2e12, 7.8e12, 1.1e13, 1.4e13 (assumed to be kT/h, so these rates may be tenfold off or more)", "note": "The barrier is under 3 kT from 25 °C in r²SCAN+rVV10, rev-vdW-DF2, PBEsol and HSE06. The motion is then no longer by separate hops, and the rate is only a scale.", "r²SCAN+rVV10": "5.3e12, 6.9e12, 1.0e13, 1.3e13", "rev-vdW-DF2": "5.1e12, 6.7e12, 9.8e12, 1.3e13", "PBEsol": "4.6e12, 6.1e12, 9.1e12, 1.2e13", "HSE06": "5.7e12, 7.3e12, 1.0e13, 1.4e13", "fastest_over_slowest": "1.3, 1.2, 1.1, 1.1"}}, "routes_in_r²SCAN+rVV10": {"barrier for hopping, in the easiest direction": "Routes of this height span the whole plane. On the corrected potential one of them has 2 moves, of 1.4 and 1.5 Å, and advances by (1.3, -2.2) Å."}, "sites_and_saddles_in_r²SCAN+rVV10": {"lowest site": {"nearest_neighbours_A": "1 H at 2.57, 2 H at 2.59, 1 C at 3.56, 2 C at 3.57", "height_over_the_clean_slab's_outermost_atom_A": 2.14, "most_displaced_atom_of_the_slab": "C, by 0.01 Å", "adatom's_Bader_charge_e": 0.04, "adatom's_Hirshfeld_moment_muB": 5.61, "cell's_moment_muB": 6.0, "highest_filled_and_lowest_empty_level_at_the_sampled_k_points_from_the_vacuum_eV": {"r²SCAN+rVV10": [-4.27, -2.1], "HSE06+D3(BJ)": [-4.71, -2.36]}, "atoms_around_the_adatom_A": "W 0.00 0.00 0.00; H 1.24 0.72 -2.14; H -0.01 -1.45 -2.14; H -1.27 0.72 -2.14; C 1.24 0.72 -3.25; C -0.01 -1.46 -3.25; C -1.27 0.72 -3.25; H 2.50 -1.45 -2.14; H -0.01 2.89 -2.14; H -2.52 -1.46 -2.14; C 1.25 -0.73 -3.74; C -0.01 1.45 -3.74; C -1.27 -0.73 -3.74"}, "saddle of the hop": {"energy_over_the_lowest_site_eV": 0.004, "nearest_neighbours_A": "2 H at 2.49, 1 H at 2.99, 1 H at 3.13, 1 C at 3.50, 1 C at 3.51", "height_over_the_clean_slab's_outermost_atom_A": 2.15, "most_displaced_atom_of_the_slab": "C, by 0.01 Å", "adatom's_Bader_charge_e": 0.04, "adatom's_Hirshfeld_moment_muB": 5.62, "cell's_moment_muB": 6.0, "highest_filled_and_lowest_empty_level_at_the_sampled_k_points_from_the_vacuum_eV": {"r²SCAN+rVV10": [-4.26, -2.09], "HSE06+D3(BJ)": [-4.7, -2.36]}, "adatom's_rough_share_of_the_motion_along_the_path": 1.0, "atoms_around_the_adatom_A": "W 0.00 0.00 0.00; H 0.54 1.13 -2.15; H -0.71 -1.04 -2.15; H 1.79 -1.04 -2.15; H -1.96 1.13 -2.15; C 0.54 1.13 -3.27; C -0.71 -1.04 -3.27; C 0.54 -0.32 -3.75; C 1.80 -1.04 -3.26; H 3.06 1.13 -2.15; H 0.54 -3.22 -2.15; C -1.97 1.13 -3.26; H -0.71 3.31 -2.15; H -3.23 -1.04 -2.15"}, "other site 1": {"energy_over_the_lowest_site_eV": 0.023, "nearest_neighbours_A": "1 H at 2.29", "height_over_the_clean_slab's_outermost_atom_A": 2.29, "most_displaced_atom_of_the_slab": "C, by 0.02 Å", "adatom's_Bader_charge_e": 0.03, "adatom's_Hirshfeld_moment_muB": 5.66, "cell's_moment_muB": 6.0, "highest_filled_and_lowest_empty_level_at_the_sampled_k_points_from_the_vacuum_eV": {"r²SCAN+rVV10": [-4.18, -2.07]}, "atoms_around_the_adatom_A": "W 0.00 0.00 0.00; H 0.00 -0.01 -2.29; H -1.25 2.16 -2.29; H 1.26 2.16 -2.29; H -2.50 -0.01 -2.29; H 2.51 -0.01 -2.29; H -1.25 -2.18 -2.29; H 1.25 -2.18 -2.29; C 0.00 -0.01 -3.42; C -1.26 0.72 -3.89; C 1.26 0.72 -3.89; C 0.00 -1.46 -3.89"}, "structure with a surface bond to H opened": {"found": "Apart from the search, by a relaxation that began with the atom inside such a bond. Here one C–H bond has gone from 1.10 to 3.29 Å, with that H 1.71 Å from the adatom. Any other method relaxed this structure.", "nearest_neighbours_A": "1 H at 1.71, 1 C at 2.14", "height_over_the_clean_slab's_outermost_atom_A": 1.05, "most_displaced_atom_of_the_slab": "H, by 2.32 Å, with its neighbours 1 W at 1.71 Å", "adatom's_Hirshfeld_moment_muB": 3.62, "atoms_around_the_adatom_A": "W 0.00 0.00 0.00; H 1.24 0.73 0.93; C 0.20 0.12 -2.13; H -1.07 -2.06 -1.05; H -2.33 0.12 -1.05; H 1.47 -2.06 -1.05; H -1.06 2.31 -1.05; H 2.72 0.12 -1.05; H 1.46 2.31 -1.05; C 0.20 -1.33 -2.65; C -1.05 0.85 -2.65; C 1.46 0.85 -2.63; C -1.06 -2.05 -2.17; C -2.31 0.12 -2.17; C 1.46 -2.06 -2.16; C -1.06 2.31 -2.16; C 2.72 0.12 -2.16; C 1.46 2.30 -2.16; C -2.32 -1.33 -2.65; C 2.72 -1.33 -2.65; C 0.20 3.03 -2.65"}}, "clean_surface": {"band_edges_on_a_Γ_centred_3x3_mesh_from_the_vacuum_eV": {"r²SCAN+rVV10": [-3.81, -0.71], "HSE06+D3(BJ)": [-4.24, -0.72]}, "the_same_at_the_k_points_of_the_adatom's_runs,_which_can_miss_the_edges": {"r²SCAN+rVV10": [-3.81, -0.7], "HSE06+D3(BJ)": [-4.24, -0.72]}}, "free_atom": {"moment_muB": {"r²SCAN+rVV10": 6.0, "rev-vdW-DF2": 6.0, "PBEsol": 6.0, "HSE06+D3(BJ)": 6.0}, "note": "Each is that method's lowest state, while the real atom has 4 unpaired electrons (by ASE's table)."}, "notes_on_the_results": {"doubts": ["The search's lowest site opens no bond of the surface's caps. A separate start, with the atom inside one of the surface's bonds to H, ended with one C–H bond open, 0.85 eV lower in r²SCAN+rVV10. So any barriers are those of a metastable adatom, and the barrier to that reaction wasn't calculated.", "A barrier this small isn't resolved, and says only that the surface is flat to within about 0.01 eV."]}, "run_times": ["r²SCAN+rVV10 relaxation of a clean slab (128 atoms): 45 s on 16 vCPUs (AMD EPYC).", "search for sites and paths on the learned potential PET-MAD-S v1.6.0 (129 atoms): 110 s on 16 vCPUs (AMD EPYC).", "r²SCAN+rVV10 single points that steer the search in the DFT code, 3 runs (129 atoms): 46 to 93 s each on 16 vCPUs (AMD EPYC).", "search for sites and paths on the learned potential PET-MAD-S v1.6.0, corrected to the DFT points so far, 3 runs (129 atoms): 105 to 187 s each on 16 vCPUs (AMD EPYC, Intel Xeon).", "r²SCAN+rVV10 points that settle a minimum, and its search for lower states, in the DFT code, 3 runs (129 atoms): 196 to 314 s each on 16 vCPUs (AMD EPYC, Intel Xeon).", "r²SCAN+rVV10 points that settle a saddle, and its search for lower states, in the DFT code (129 atoms): 232 s on 16 vCPUs (Intel Xeon 6975P-C).", "search for sites between the caps, on the learned potential PET-MAD-S v1.6.0 (129 atoms): 145 s on 16 vCPUs (Intel Xeon).", "search for sites between the caps, on the learned potential PET-OMat-S v1.0.0 (129 atoms): 50 s on 16 vCPUs (Intel Xeon).", "r²SCAN+rVV10 single point of a clean slab, with the search for lower states, in the DFT code (128 atoms): 45 s on 16 vCPUs (AMD EPYC).", "r²SCAN+rVV10 states of a free atom in the DFT code (1 atoms): 32 s on 8 vCPUs (AMD EPYC).", "r²SCAN+rVV10 single point of a clean slab, for its band edges, in the DFT code (128 atoms): 9 s on one H200.", "r²SCAN+rVV10 points that settle a minimum, and its search for lower states, in the DFT code (129 atoms): 43 s on one H100.", "rev-vdW-DF2 relaxation of a clean slab, 2 runs (128 atoms): 20 to 63 s each on 16 vCPUs (AMD EPYC).", "rev-vdW-DF2 points that settle a minimum, and its search for lower states, in the DFT code (129 atoms): 63 s on one H100.", "PBEsol relaxation of a clean slab, 2 runs (128 atoms): 10 to 36 s each on 16 vCPUs (AMD EPYC).", "PBEsol points that settle a minimum, and its search for lower states, in the DFT code (129 atoms): 55 s on one H100.", "r²SCAN+rVV10 single points for the adatom's vibrations in the DFT code, 2 runs (129 atoms): 168 to 184 s each on 16 vCPUs (AMD EPYC, Intel Xeon).", "rev-vdW-DF2 single point of a clean slab, with the search for lower states, in the DFT code (128 atoms): 54 s on 16 vCPUs (AMD EPYC).", "rev-vdW-DF2 states of a free atom in the DFT code (1 atoms): 27 s on 8 vCPUs (AMD EPYC).", "rev-vdW-DF2 points that settle a minimum, and its search for lower states, in the DFT code, 3 runs (129 atoms): 112 to 197 s each on 16 vCPUs (AMD EPYC, AMD EPYC 9755, Intel Xeon).", "rev-vdW-DF2 points that settle a saddle, and its search for lower states, in the DFT code (129 atoms): 249 s on 16 vCPUs (Intel Xeon).", "PBEsol single point of a clean slab, with the search for lower states, in the DFT code (128 atoms): 37 s on 16 vCPUs (AMD EPYC).", "PBEsol states of a free atom in the DFT code (1 atoms): 14 s on 8 vCPUs (AMD EPYC).", "PBEsol points that settle a minimum, and its search for lower states, in the DFT code, 3 runs (129 atoms): 160 to 237 s each on 16 vCPUs (Intel Xeon).", "PBEsol points that settle a saddle, and its search for lower states, in the DFT code (129 atoms): 147 s on 16 vCPUs (AMD EPYC).", "HSE06+D3(BJ) single point of a clean slab, with the search for lower states, in the DFT code (128 atoms): 29 s on one H200.", "HSE06+D3(BJ) states of a free atom in the DFT code (1 atoms): 36 s on 8 vCPUs (AMD EPYC).", "HSE06+D3(BJ) single point of a clean slab, for its band edges, in the DFT code (128 atoms): 12 s on one H200.", "HSE06+D3(BJ) single points, with the search for lower states, in the DFT code (129 atoms): 50 s on one H100."]}